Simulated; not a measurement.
{"formula": "Sc2Mg2Fe", "space_group": "I4/mmm", "property": "electric field gradients and quadrupole couplings", "method": {"name": "r²SCAN", "program": "dft", "known_error": "In our tests on 74 crystals, none a known magnet or with a U, 83 quadrupole couplings lay typically 10% from the measured ones, but small ones can be far off, and in four salts with nearly degenerate d orbitals Fe's Mössbauer splittings were mostly 1.6 to 3 times too large."}, "notes": ["The gradients are for atoms at rest. Vzz is the tensor's principal value of largest size. A coupling is the size of eQVzz/h, for the isotope's tabulated quadrupole moment Q (Stone, IAEA, INDC(NDS)-0833, 2021).", "The gradients are those of the magnetic state, whose order, uneven filling of the orbitals or slight distortion can give a site a gradient or an asymmetry that the structure's symmetry forbids. Where it makes a site's atoms differ, the largest is given. An NQR line leaves out the hyperfine field of that order, which would split it.", "The remaining notes are on the crystal's structure and ground state.", "r²SCAN puts the magnetic metals Cr, Fe and Co too low in energy beside many of their compounds, so one that has been made can seem unstable, most of all where that element is among its competing phases.", "r²SCAN can give a metal moments that are too large, or that the real one lacks, and can choose the wrong order."], "caution": "Some of these results are doubtful; see the notes after them.", "structure": {"cell": {"a": 3.238, "c": 19.681}, "sites": [["Sc", "4e", 0, 0, 0.4215], ["Mg", "4e", 0, 0, 0.1963], ["Fe", "2a", 0, 0, 0]], "relaxed_in": "r²SCAN", "starting_structure": "a calculated one from the Alexandria database"}, "values": {"sites": {"Sc": {"Vzz_1e21_V_per_m2": 1.13, "asymmetry": 0.0, "Vzz_axis": "along c (towards a neighbouring Sc)", "isotope": "45Sc", "quadrupole_coupling_size_MHz": 6.0, "highest_NQR_line_MHz": 1.29}, "Mg": {"Vzz_1e21_V_per_m2": -0.29, "asymmetry": 0.0, "isotope": "25Mg", "quadrupole_coupling_size_MHz": 1.38, "highest_NQR_line_MHz": 0.414}, "Fe": {"Vzz_1e21_V_per_m2": 1.21, "asymmetry": 0.0}}}, "ground_state": {"method": "r²SCAN", "program": "dft", "energy_above_hull_meV_per_atom": 31, "magnetic_order": "antiferromagnetic"}, "notes_on_the_results": {"notes": ["At Mg and Fe, a coarser mesh of k-points may change the gradient by up to a quarter, or by 0.04 × 10²¹ V/m² where it is small."]}, "run_times": {"this_property": ["r²SCAN single point with electric field gradients, 2 runs (10 atoms, spin-polarised): 20 s (900 k-points) and 35 s (1,944 k-points) on 16 vCPUs (AMD EPYC)."]}}